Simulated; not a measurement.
{"formula": "Ca8As5S", "space_group": "I-4", "property": "electric field gradients and quadrupole couplings", "method": {"name": "r²SCAN+rVV10", "program": "dft", "known_error": "In our tests on 74 crystals, 83 quadrupole couplings of various elements lay typically 10% from the measured ones, and within 25% four times in five, though small ones can be far off."}, "notes": ["The gradients are for atoms at rest. Vzz is the tensor's principal value of largest size. A coupling is the size of eQVzz/h, for the isotope's tabulated quadrupole moment Q (Stone, IAEA, INDC(NDS)-0833, 2021). A site's number counts its element's sites in the structure's order."], "caution": "Some of these results are doubtful; see the notes after them.", "structure": {"cell": {"a": 8.814, "c": 8.871}, "sites": [["Ca", "8g", 0.0664, 0.1839, 0.3029], ["Ca", "8g", 0.0734, 0.3197, 0.9405], ["As", "2a", 0, 0, 0], ["As", "8g", 0.1282, 0.2516, 0.6215], ["S", "2c", 0, 0.5, 0.25]], "relaxed_in": "r²SCAN+rVV10", "starting_structure": "a calculated one from the Alexandria database"}, "values": {"sites": {"Ca1": {"Vzz_1e21_V_per_m2": 1.39, "asymmetry": 0.71, "isotope": "43Ca", "quadrupole_coupling_size_MHz": 1.37, "highest_NQR_line_MHz": 0.278}, "Ca2": {"Vzz_1e21_V_per_m2": 1.48, "asymmetry": 0.55, "isotope": "43Ca", "quadrupole_coupling_size_MHz": 1.46, "highest_NQR_line_MHz": 0.303}, "As1": {"Vzz_1e21_V_per_m2": 2.92, "asymmetry": 0.0, "Vzz_axis": "along c", "isotope": "75As", "quadrupole_coupling_size_MHz": 21.9, "highest_NQR_line_MHz": 11.0}, "As2": {"Vzz_1e21_V_per_m2": 5.87, "asymmetry": 0.3, "Vzz_axis": "at 67° to its shortest bond (to Ca)", "isotope": "75As", "quadrupole_coupling_size_MHz": 44.1, "highest_NQR_line_MHz": 22.4}, "S": {"Vzz_1e21_V_per_m2": 1.93, "asymmetry": 0.0, "isotope": "33S", "quadrupole_coupling_size_MHz": 3.23, "highest_NQR_line_MHz": 1.62}}}, "ground_state": {"method": "r²SCAN+rVV10", "program": "dft", "energy_above_hull_meV_per_atom": 28, "magnetic_order": "none"}, "notes_on_the_results": {"notes": ["At As1, a coarser mesh of k-points changes the gradient by 14%.", "By Löwdin's projections, As1's p orbital along the axis of Vzz holds 1.39 electrons, and the two across it 1.40 each on average; As2's p orbital along the axis of Vzz holds 1.37 electrons, and the two across it 1.43 each on average. These counts move charge from anions to cations, so they compare only between sites with like neighbours, and to about 0.03 electron. In our tests an imbalance of under 0.2 electron followed the gradient poorly.", "At Ca1, Ca2 and S, a coarser mesh of k-points may change the gradient by up to a quarter, or by 0.04 × 10²¹ V/m² where it is small.", "The remaining notes are on the crystal's structure and ground state.", "The ground state's Fermi level lies about 0.5 eV below a gap of about 1.9 eV, with 1 hole between them for every 14 atoms."]}, "run_times": {"this_property": ["r²SCAN+rVV10 single point with electric field gradients, 2 runs (14 atoms): 15 s (500 k-points) and 15 s (256 k-points) on 16 vCPUs (AMD EPYC).", "r²SCAN+rVV10 single point (14 atoms, 256 k-points): 21 s on 16 vCPUs (AMD EPYC).", "Together these used 14 vCPU-minutes."]}}